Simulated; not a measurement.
{"formula": "Zr2FePdBi2", "space_group": "I-42d", "property": "Raman spectrum", "method": {"name": "harmonic modes at Γ, from force constants, Born charges and Raman tensors by perturbation theory in r²SCAN, with Placzek's formula for a powder's areas at 532 nm and 300 K, off resonance", "program": "The DFT code, with our own scripts for the modes, their symmetries and their areas", "known_error": "In our tests on 40 insulators, half of 110 measured Raman lines were met within 1.4%, and nine in ten within 7%; the line of largest area was the one that is measured strongest in 8 of 10 crystals (whose spectra we took from memory), and no efficiency was set against a measured one."}, "notes": ["Strongest means of largest area. Widths aren't calculated, and a narrow line may stand taller.", "Only a few kinds of bond are examined in naming a mode's motion, so it may also stretch others.", "The vibrations are calculated without spin–orbit coupling, which can shift them with such heavy atoms.", "Stability away from Γ wasn't calculated.", "The remaining notes are on the crystal's structure and ground state.", "r²SCAN puts the magnetic metals Cr, Fe and Co too low in energy beside many of their compounds, so one that has been made can seem unstable, most of all where that element is among its competing phases."], "caution": "Some of these results are doubtful; see the notes after them.", "values": {"lines_allowed_by_symmetry": 20, "strongest_line_cm-1": 74, "strongest_line_percent_of_area": 22, "strongest_line_efficiency_1e-9_per_cm_per_sr": 5500, "total_efficiency_1e-9_per_cm_per_sr": 25000, "lines": [{"frequency_cm-1": 74, "symmetry": "B2", "area_percent_of_strongest": 100, "kinetic_energy_and_motion": "Bi 71%, Zr 21%"}, {"frequency_cm-1": 78, "symmetry": "E", "area_percent_of_strongest": 16, "kinetic_energy_and_motion": "Bi 73%, Zr 17%"}, {"frequency_cm-1": 82, "symmetry": "B1", "area_percent_of_strongest": 38, "kinetic_energy_and_motion": "Bi 75%, Zr 18%"}, {"frequency_cm-1": 85, "symmetry": "A1", "area_percent_of_strongest": 9, "kinetic_energy_and_motion": "Bi 78%, Zr 22%"}, {"frequency_cm-1": 104, "symmetry": "E", "area_percent_of_strongest": 10, "kinetic_energy_and_motion": "Bi 85%"}, {"frequency_cm-1": 140, "symmetry": "B2", "area_percent_of_strongest": 16, "kinetic_energy_and_motion": "Pd 54%, Zr 35%; stretches Pd–Bi"}, {"frequency_cm-1": 142, "symmetry": "B1", "area_percent_of_strongest": 7, "kinetic_energy_and_motion": "Pd 71%, Zr 25%; stretches Pd–Bi"}, {"frequency_cm-1": 144, "symmetry": "E", "area_percent_of_strongest": "<1", "kinetic_energy_and_motion": "Pd 66%, Zr 26%; stretches Pd–Bi"}, {"frequency_cm-1": 150, "symmetry": "E", "area_percent_of_strongest": 50, "kinetic_energy_and_motion": "Zr 81%"}, {"frequency_cm-1": 161, "symmetry": "E", "area_percent_of_strongest": 3, "kinetic_energy_and_motion": "Bi 41%, Pd 36%, Zr 21%; stretches Pd–Bi"}, {"frequency_cm-1": 165, "symmetry": "B2", "area_percent_of_strongest": 13, "kinetic_energy_and_motion": "Zr 57%, Bi 38%"}, {"frequency_cm-1": 177, "symmetry": "E", "area_percent_of_strongest": 44, "kinetic_energy_and_motion": "Pd 38%, Zr 36%, Fe 19%"}, {"frequency_cm-1": 188, "symmetry": "B2", "area_percent_of_strongest": 7, "kinetic_energy_and_motion": "Fe 43%, Bi 24%, Zr 20%; stretches Fe–Bi"}, {"frequency_cm-1": 196, "symmetry": "B1", "area_percent_of_strongest": 5, "kinetic_energy_and_motion": "Zr 57%, Bi 24%, Pd 19%"}, {"frequency_cm-1": 197, "symmetry": "E", "area_percent_of_strongest": 9, "kinetic_energy_and_motion": "Zr 62%, Pd 19%, Bi 19%"}, {"frequency_cm-1": 204, "symmetry": "A1", "area_percent_of_strongest": 7, "kinetic_energy_and_motion": "Zr 78%, Bi 22%"}, {"frequency_cm-1": 209, "symmetry": "B2", "area_percent_of_strongest": 37, "kinetic_energy_and_motion": "Zr 42%, Fe 39%, Pd 16%"}, {"frequency_cm-1": 212, "symmetry": "E", "area_percent_of_strongest": 30, "kinetic_energy_and_motion": "Fe 76%, Zr 18%; stretches Fe–Bi"}, {"frequency_cm-1": 231, "symmetry": "E", "area_percent_of_strongest": 45, "kinetic_energy_and_motion": "Fe 82%; stretches Fe–Bi"}, {"frequency_cm-1": 234, "symmetry": "B1", "area_percent_of_strongest": "<1", "kinetic_energy_and_motion": "Fe 95%; stretches Fe–Bi"}], "optical_modes_by_where_symmetry_allows_them": {"Raman": "2A1 + 4B1", "Raman and infrared": "5B2 + 9E", "neither Raman nor infrared": "4A2"}, "mean_electronic_permittivity": 20.61}, "structure": {"cell": {"a": 6.357, "c": 12.594}, "sites": [["Zr", "8d", 0.2371, 0.25, 0.125], ["Fe", "4a", 0, 0, 0], ["Pd", "4b", 0, 0, 0.5], ["Bi", "8d", 0.7626, 0.25, 0.125]], "relaxed_in": "r²SCAN", "starting_structure": "a calculated one from the Open Quantum Materials Database"}, "ground_state": {"method": "r²SCAN", "program": "dft", "energy_above_hull_meV_per_atom": 54, "magnetic_order": "none"}, "notes_on_the_results": {"notes": ["In the vibration at 74 cm⁻¹, with the largest move of an atom taken as 0.1 Å, the first-order changes of length include −0.10 to +0.10 Å for Zr–Fe (2.70 Å long), −0.02 to +0.02 Å for Fe–Bi (2.70 Å long), −0.03 to +0.03 Å for Pd–Bi (2.79 Å long) and −0.06 to +0.06 Å for Zr–Pd (2.79 Å long).", "With a least direct gap of only 1.03 eV in r²SCAN, the Raman strengths are rough, and in our test a gap of 1.2 eV gave ZnO the wrong strongest line. They grow fast as a gap narrows, so any error in the gap shows in them, and a laser of 2.33 eV that is near the real gap, or above it, gives other strengths, by resonance.", "Polar modes are given at their transverse frequencies, with only the Raman area that is scattered within about 15 cm⁻¹ of those. Their longitudinal and oblique waves scatter at other frequencies, up to 267 cm⁻¹, and are left out of the lines, the total and the shares.", "The remaining notes are on the crystal's structure and ground state.", "Spin–orbit coupling narrows the gap in r²SCAN little, if at all. In our tests on such compounds of Pb, Bi or Po, that gap was typically 20 to 30% narrower than HSE06's, which may itself be too wide."]}, "run_times": {"this_property": ["r²SCAN DFPT Γ-point phonons, permittivity and Born charges with their ground state (12 atoms, 5×5×5 k-mesh, further k-points of its own for the field's response): 73 s on 16 vCPUs (AMD EPYC).", "r²SCAN DFPT Raman tensors and χ⁽²⁾ with their ground state (12 atoms, 4×4×4 k-mesh, 6×6×6 k-mesh for the density and further k-points of its own for the field's response): 2.5 min on 16 vCPUs (AMD EPYC).", "Together these used 59 vCPU-minutes."]}}